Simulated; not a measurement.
{"formula": "Cu2GaAlO2(AsO4)2", "space_group": "P2_1", "property": "effective masses", "method": {"name": "r²SCAN without spin–orbit coupling or phonons, as the bare bands' conductivity masses, averaged over each edge's carriers at 300 K", "program": "The DFT code and BoltzTraP2 26.3.1"}, "notes": ["A carrier's mass is the harmonic mean over directions.", "The distance to the next band is the least at one k-point, among the states within 0.1 eV of the edge.", "The moments are held in their order, which a real crystal may have lost at 300 K. Another order, even of nearly the same energy, can halve or double a heavy mass.", "Values are capped at 50 mₑ. A heavier mass is only rough, and the interpolation's noise can make it far too light.", "Coordinates of k are in the reciprocal axes of the conventional cell.", "The remaining notes are on the crystal's structure and ground state.", "r²SCAN can choose the wrong magnetic order, or give one to a crystal that really has none."], "caution": "Some of these results are doubtful; see the notes after them.", "structure": {"cell": {"a": 5.699, "b": 10.233, "c": 7.365, "beta": 100.43}, "sites": [["Cu", "2a", 0.1624, 0, 0.4628], ["Cu", "2a", 0.3383, 0.2798, 0.5412], ["Ga", "2a", 0.187, 0.8177, 0.1434], ["Al", "2a", 0.3116, 0.4645, 0.8552], ["As", "2a", 0.1703, 0.7506, 0.7219], ["As", "2a", 0.3257, 0.5282, 0.2734], ["O", "2a", 0.0179, 0.422, 0.7601], ["O", "2a", 0.0947, 0.18, 0.378], ["O", "2a", 0.1183, 0.8486, 0.8933], ["O", "2a", 0.1269, 0.6463, 0.1941], ["O", "2a", 0.2104, 0.4441, 0.4327], ["O", "2a", 0.2908, 0.833, 0.5636], ["O", "2a", 0.3592, 0.6302, 0.8079], ["O", "2a", 0.3754, 0.4366, 0.0951], ["O", "2a", 0.409, 0.0991, 0.6279], ["O", "2a", 0.4928, 0.8639, 0.2382]], "relaxed_in": "r²SCAN", "starting_structure": "a calculated one from the Materials Project"}, "values": {"electron_mass_mₑ": 22, "electron_masses_by_direction_mₑ": {"along b": 15, "at 10° from the normal to the bc plane": 22, "at 10° from c": 39}, "electron_density_of_states_mass_mₑ": 10, "effective_density_of_conduction_states_at_300_K_per_cm3": 8e+20, "conduction_bottom_at": "zone-boundary point k = (0, 0.5, 0.5)", "distance_to_the_next_conduction_band_of_its_spin_eV": 0.02, "hole_mass_mₑ": 16, "hole_masses_by_direction_mₑ": {"along a": 7.0, "along b": 37, "normal to the ab plane": "over 50"}, "hole_density_of_states_mass_mₑ": 13, "effective_density_of_valence_states_at_300_K_per_cm3": 1.1e+21, "valence_top_at": "zone-boundary point k = (0, 0.5, 0)", "distance_to_the_next_valence_band_of_its_spin_eV": 0.01}, "ground_state": {"method": "r²SCAN", "program": "dft", "energy_above_hull_meV_per_atom": 0, "magnetic_order": "antiferromagnetic"}, "notes_on_the_results": {"notes": ["Holes, whose edge lies at the zone-boundary point k = (0, 0.5, 0): 7.02 mₑ along a, 37.2 along b and 72 normal to the ab plane, with a harmonic mean of 16.4. Their density-of-states mass, with all bands and valleys, is 12.5 mₑ. At the edge's own wavevector, the next band of its spin lies 0.10 eV lower. Among the states within 0.1 eV of the edge, that vertical distance falls to about 0.01 eV.", "HSE06 puts the valence top at zone-boundary point k = (0, 0.5, 0.5), so the holes' masses may differ from these.", "The gap of these bands, 1.87 eV, is well under HSE06's, 4.41, but HSE06 can overstate the gaps of such compounds, so either may be the nearer.", "The remaining notes are on the crystal's structure and ground state.", "Without a U, the gap in r²SCAN of a compound with moments on an open d shell can be several times too narrow."], "on_the_method": {"known_error": "We have no test on magnets or on bands as narrow as its electrons' and holes', whose masses depend strongly on the functional, and whose real carriers often hop as small polarons."}}, "run_times": {"this_property": ["r²SCAN single point with band energies, 4 runs (32 atoms, 90 k-points, spin-polarised): from 86 s (bands at 62 k-points) to 5.0 min (bands at 320 k-points) on 16 vCPUs (AMD EPYC), summing to 15 min.", "BoltzTraP2, band interpolation and Boltzmann transport (32 atoms, 16 bands, 323 irreducible k-points): 7 s on 4 vCPUs (AMD EPYC).", "Together these used 4.0 vCPU-hours."]}}